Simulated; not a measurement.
{"formula": "Rh2PdPt3", "space_group": "P4/mmm", "property": "magnetic moments under pressure", "method": {"name": "r²SCAN, from cells of slightly less and more volume with the shape and atoms relaxed, at 0 K", "program": "dft", "known_error": "In our tests of r²SCAN on three strongly magnetic metals, the net moment's fall with pressure was within 12% of the measured one in two of them, but three times too small in YFe₂, and in 29 crystals whose d ln m/d ln V was 1 or more, another meta-GGA found no magnetic order in half, and typically differed by a factor of two in the rest."}, "notes": ["The values leave out spin–orbit coupling.", "The remaining notes are on the crystal's structure and ground state.", "The magnetic orders were compared without spin–orbit coupling, which is strong on Rh, and can change which is lowest.", "r²SCAN can give a metal moments that are too large, or that the real one lacks, and can choose the wrong order."], "caution": "The crystal's structure or ground state is in some doubt; see the notes after the results.", "values": {"log_moment_slope_with_log_volume": 4.89, "hydrostatic_bulk_modulus_GPa": 245}, "structure": {"cell": {"a": 2.744, "c": 11.75}, "sites": [["Rh", "2g", 0, 0, 0.3352], ["Pd", "1a", 0, 0, 0], ["Pt", "1d", 0.5, 0.5, 0.5], ["Pt", "2h", 0.5, 0.5, 0.1719]], "relaxed_in": "r²SCAN", "starting_structure": "a calculated one from the Alexandria database"}, "ground_state": {"method": "r²SCAN", "program": "dft", "energy_above_hull_meV_per_atom": 2, "magnetic_order": "antiferromagnetic", "kind_of_order_is_decided_in_this_method": false}, "notes_on_the_results": {"notes": ["With 2% less and more volume (steps of 0.02 in ln V), and the shape and atoms relaxed, in the same magnetic order, the pressure changes by +5.17 and −4.62 GPa, which is a bulk modulus of 245 GPa. Each 1% of volume changes a by 0.31% and c by 0.39%.", "The integral of the spin density's size, which is 0.37 μB per atom, changes by −10.05% when squeezed and by +9.50% when stretched, so d ln m/d ln V is 4.89.", "The remaining notes are on the crystal's structure and ground state.", "The magnetic order is undecided, since the lowest states are too close to rank with confidence."]}, "run_times": {"this_property": ["r²SCAN relaxation in a fixed cell, 7 runs (6 atoms, 972 k-points, spin-polarised): from 16 s (1 step) to 24 s (3 steps) on 16 vCPUs (AMD EPYC), summing to 2.4 min."]}}